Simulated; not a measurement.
{"formula": "CoRh2IrAl4", "space_group": "R-3m", "property": "magnetic moments under pressure", "method": {"name": "r²SCAN, from cells of slightly less and more volume with the shape and atoms relaxed, at 0 K", "program": "dft", "known_error": "In our tests of r²SCAN on three strongly magnetic metals, the net moment's fall with pressure was within 12% of the measured one in two of them, but three times too small in YFe₂, and in 29 crystals whose d ln m/d ln V was 1 or more, another meta-GGA found no magnetic order in half, and typically differed by a factor of two in the rest."}, "notes": ["The values leave out spin–orbit coupling.", "The remaining notes are on the crystal's structure and ground state.", "r²SCAN puts the magnetic metals Cr, Fe and Co too low in energy beside many of their compounds, so one that has been made can seem unstable, most of all where that element is among its competing phases.", "r²SCAN can give a metal moments that are too large, or that the real one lacks, and can choose the wrong order."], "caution": "The crystal's structure or ground state is in some doubt; see the notes after the results.", "values": {"log_moment_slope_with_log_volume": 2.44, "hydrostatic_bulk_modulus_GPa": 204}, "structure": {"cell": {"a": 4.181, "c": 20.513}, "sites": [["Co", "3a", 0, 0, 0], ["Rh", "6c", 0, 0, 0.2505], ["Ir", "3b", 0, 0, 0.5], ["Al", "6c", 0, 0, 0.1229], ["Al", "6c", 0, 0, 0.3732]], "relaxed_in": "r²SCAN", "starting_structure": "a calculated one from the Alexandria database"}, "ground_state": {"method": "r²SCAN", "program": "dft", "energy_above_hull_meV_per_atom": 22, "magnetic_order": "antiferromagnetic"}, "notes_on_the_results": {"notes": ["With 2% less and more volume (steps of 0.02 in ln V), and the shape and atoms relaxed, in the same magnetic order, the pressure changes by +4.27 and −3.90 GPa, which is a bulk modulus of 204 GPa. Each 1% of volume changes a by 0.33% and c by 0.34%.", "The integral of the spin density's size, which is 0.22 μB per atom, changes by −5.02% when squeezed and by +4.72% when stretched, so d ln m/d ln V is 2.44.", "The remaining notes are on the crystal's structure and ground state.", "In its magnetic order, a distortion strains the crystal by up to 0.2%, which is averaged out in the structure that is given."]}, "run_times": {"this_property": ["r²SCAN relaxation in a fixed cell, 7 runs (16 atoms, 420 k-points, spin-polarised): from 23 s (1 step) to 47 s (3 steps) on 16 vCPUs (AMD EPYC), summing to 4.1 min."]}}